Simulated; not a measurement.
{"formula": "MnTa2O6", "space_group": "Pbcn", "property": "infrared spectrum", "method": {"name": "r²SCAN+U (U = 1.7 eV on Mn), from the harmonic vibrations at Γ and the Born charges, with those charges from Berry phases, and with the electronic permittivity in HSE06", "program": "dft", "known_error": "In our tests of r²SCAN on 200 measured infrared and Raman lines of 41 crystals, half of the frequencies were within 1.6% and nine in ten within 7%, soft ones worst, but no intensity was compared with a measurement; none of those tests was on a magnet."}, "notes": ["By symmetry, the optical modes are 13Ag + 14B1g + 13B2g + 14B3g, seen in Raman spectra alone; 13B1u + 12B2u + 13B3u, seen in infrared spectra alone; and 13Au, seen in neither.", "Only a few kinds of bond are examined in naming a mode's motion, so it may also stretch others.", "The lines are at their harmonic, transverse frequencies. Stability away from Γ wasn't calculated. Intensities are areas, averaged over directions and for a mole of the formula as it's written. A relative one has the largest as 100, and is null where symmetry forbids the line. Brackets give the direction of the field that is absorbed. Only the main shares of the kinetic energy are given.", "The values leave out spin–orbit coupling.", "The remaining notes are on the crystal's structure and ground state.", "In our tests on oxides of divalent Mn or Ni, the gap in r²SCAN with a U was mostly too narrow, by up to 1.8 eV.", "r²SCAN+U can choose the wrong magnetic order, or give one to a crystal that really has none."], "caution": "Some of these results are doubtful; see the notes after them.", "values": {"infrared_active_lines": 38, "strongest_line_cm-1": 242, "its_intensity_km_per_mol": 1399, "total_intensity_km_per_mol": 10015, "highest_polar_longitudinal_frequency_cm-1": 877, "lines": [{"frequency_cm-1": 55, "symmetry": "B3g", "relative_intensity": null, "raman_active": true, "kinetic_energy": "Ta 82%, O 18%"}, {"frequency_cm-1": 56, "symmetry": "Ag", "relative_intensity": null, "raman_active": true, "kinetic_energy": "Ta 84%, O 16%"}, {"frequency_cm-1": 76, "symmetry": "Au", "relative_intensity": null, "raman_active": false, "kinetic_energy": "Ta 62%, Mn 24%"}, {"frequency_cm-1": 95, "symmetry": "B2g", "relative_intensity": null, "raman_active": true, "kinetic_energy": "Ta 83%, O 17%"}, {"frequency_cm-1": 96, "symmetry": "B3u (∥ a)", "relative_intensity": 0, "raman_active": false, "kinetic_energy": "Ta 58%, Mn 27%, O 15%"}, {"frequency_cm-1": 107, "symmetry": "B1g", "relative_intensity": null, "raman_active": true, "kinetic_energy": "Ta 85%"}, {"frequency_cm-1": 108, "symmetry": "B2u (∥ b)", "relative_intensity": 0, "raman_active": false, "kinetic_energy": "Ta 87%"}, {"frequency_cm-1": 110, "symmetry": "B2g", "relative_intensity": null, "raman_active": true, "kinetic_energy": "Ta 72%, Mn 16%"}, {"frequency_cm-1": 112, "symmetry": "B3g", "relative_intensity": null, "raman_active": true, "kinetic_energy": "Ta 88%"}, {"frequency_cm-1": 119, "symmetry": "Ag", "relative_intensity": null, "raman_active": true, "kinetic_energy": "Ta 67%, Mn 25%"}, {"frequency_cm-1": 132, "symmetry": "B1u (∥ c)", "relative_intensity": 1, "raman_active": false, "kinetic_energy": "Ta 81%"}, {"frequency_cm-1": 146, "symmetry": "B1u (∥ c)", "relative_intensity": 0, "raman_active": false, "kinetic_energy": "Mn 42%, Ta 36%, O 22%"}, {"frequency_cm-1": 147, "symmetry": "B1g", "relative_intensity": null, "raman_active": true, "kinetic_energy": "Ta 54%, Mn 39%"}, {"frequency_cm-1": 151, "symmetry": "B1g", "relative_intensity": null, "raman_active": true, "kinetic_energy": "Ta 57%, O 23%, Mn 20%"}, {"frequency_cm-1": 157, "symmetry": "Au", "relative_intensity": null, "raman_active": false, "kinetic_energy": "Ta 81%"}, {"frequency_cm-1": 161, "symmetry": "B2g", "relative_intensity": null, "raman_active": true, "kinetic_energy": "Ta 66%, Mn 26%"}, {"frequency_cm-1": 163, "symmetry": "B3u (∥ a)", "relative_intensity": 0, "raman_active": false, "kinetic_energy": "Mn 51%, Ta 32%, O 17%"}, {"frequency_cm-1": 164, "symmetry": "B3g", "relative_intensity": null, "raman_active": true, "kinetic_energy": "Mn 80%"}, {"frequency_cm-1": 166, "symmetry": "B1u (∥ c)", "relative_intensity": 4, "raman_active": false, "kinetic_energy": "Mn 42%, Ta 29%, O 29%"}, {"frequency_cm-1": 167, "symmetry": "B2u (∥ b)", "relative_intensity": 4, "raman_active": false, "kinetic_energy": "Mn 69%, Ta 18%"}, {"frequency_cm-1": 167, "symmetry": "Au", "relative_intensity": null, "raman_active": false, "kinetic_energy": "Ta 62%, Mn 28%"}, {"frequency_cm-1": 172, "symmetry": "B1g", "relative_intensity": null, "raman_active": true, "kinetic_energy": "Mn 59%, Ta 32%"}, {"frequency_cm-1": 174, "symmetry": "B3g", "relative_intensity": null, "raman_active": true, "kinetic_energy": "Mn 51%, Ta 28%, O 22%"}, {"frequency_cm-1": 177, "symmetry": "B3u (∥ a)", "relative_intensity": 6, "raman_active": false, "kinetic_energy": "Ta 59%, O 21%, Mn 20%"}, {"frequency_cm-1": 186, "symmetry": "Ag", "relative_intensity": null, "raman_active": true, "kinetic_energy": "Ta 70%, O 26%"}, {"frequency_cm-1": 189, "symmetry": "Au", "relative_intensity": null, "raman_active": false, "kinetic_energy": "Ta 63%, Mn 34%"}, {"frequency_cm-1": 190, "symmetry": "B3u (∥ a)", "relative_intensity": 15, "raman_active": false, "kinetic_energy": "Mn 43%, Ta 30%, O 27%"}, {"frequency_cm-1": 194, "symmetry": "B3g", "relative_intensity": null, "raman_active": true, "kinetic_energy": "O 65%, Ta 24%"}, {"frequency_cm-1": 202, "symmetry": "B2u (∥ b)", "relative_intensity": 0, "raman_active": false, "kinetic_energy": "O 50%, Ta 48%"}, {"frequency_cm-1": 202, "symmetry": "Ag", "relative_intensity": null, "raman_active": true, "kinetic_energy": "Mn 66%, Ta 23%"}, {"frequency_cm-1": 212, "symmetry": "B2g", "relative_intensity": null, "raman_active": true, "kinetic_energy": "Mn 54%, Ta 39%"}, {"frequency_cm-1": 213, "symmetry": "B1u (∥ c)", "relative_intensity": 3, "raman_active": false, "kinetic_energy": "O 52%, Ta 29%, Mn 19%"}, {"frequency_cm-1": 215, "symmetry": "B1g", "relative_intensity": null, "raman_active": true, "kinetic_energy": "Ta 35%, Mn 33%, O 31%"}, {"frequency_cm-1": 222, "symmetry": "B3u (∥ a)", "relative_intensity": 22, "raman_active": false, "kinetic_energy": "O 87%"}, {"frequency_cm-1": 223, "symmetry": "B2u (∥ b)", "relative_intensity": 44, "raman_active": false, "kinetic_energy": "O 64%, Ta 30%"}, {"frequency_cm-1": 237, "symmetry": "Ag", "relative_intensity": null, "raman_active": true, "kinetic_energy": "O 85%"}, {"frequency_cm-1": 242, "symmetry": "B1u (∥ c)", "relative_intensity": 100, "raman_active": false, "kinetic_energy": "O 67%, Mn 19%"}, {"frequency_cm-1": 248, "symmetry": "B2g", "relative_intensity": null, "raman_active": true, "kinetic_energy": "O 92%"}, {"frequency_cm-1": 255, "symmetry": "B1g", "relative_intensity": null, "raman_active": true, "kinetic_energy": "O 55%, Mn 34%"}, {"frequency_cm-1": 261, "symmetry": "Au", "relative_intensity": null, "raman_active": false, "kinetic_energy": "O 89%"}, {"frequency_cm-1": 263, "symmetry": "B3g", "relative_intensity": null, "raman_active": true, "kinetic_energy": "Mn 47%, O 27%, Ta 26%"}, {"frequency_cm-1": 266, "symmetry": "B3u (∥ a)", "relative_intensity": 0, "raman_active": false, "kinetic_energy": "O 59%, Mn 25%, Ta 15%"}, {"frequency_cm-1": 266, "symmetry": "B1u (∥ c)", "relative_intensity": 1, "raman_active": false, "kinetic_energy": "O 82%"}, {"frequency_cm-1": 271, "symmetry": "B3g", "relative_intensity": null, "raman_active": true, "kinetic_energy": "O 100%"}, {"frequency_cm-1": 272, "symmetry": "Ag", "relative_intensity": null, "raman_active": true, "kinetic_energy": "O 88%"}, {"frequency_cm-1": 284, "symmetry": "Ag", "relative_intensity": null, "raman_active": true, "kinetic_energy": "O 91%"}, {"frequency_cm-1": 284, "symmetry": "B2u (∥ b)", "relative_intensity": 7, "raman_active": false, "kinetic_energy": "O 97%"}, {"frequency_cm-1": 287, "symmetry": "B2g", "relative_intensity": null, "raman_active": true, "kinetic_energy": "O 94%"}, {"frequency_cm-1": 298, "symmetry": "B1u (∥ c)", "relative_intensity": 6, "raman_active": false, "kinetic_energy": "O 86%"}, {"frequency_cm-1": 303, "symmetry": "Au", "relative_intensity": null, "raman_active": false, "kinetic_energy": "O 97%"}, {"frequency_cm-1": 305, "symmetry": "B1g", "relative_intensity": null, "raman_active": true, "kinetic_energy": "O 99%"}, {"frequency_cm-1": 312, "symmetry": "B2g", "relative_intensity": null, "raman_active": true, "kinetic_energy": "O 95%"}, {"frequency_cm-1": 318, "symmetry": "B2u (∥ b)", "relative_intensity": 35, "raman_active": false, "kinetic_energy": "O 75%, Ta 24%"}, {"frequency_cm-1": 320, "symmetry": "B3g", "relative_intensity": null, "raman_active": true, "kinetic_energy": "O 74%, Ta 25%"}, {"frequency_cm-1": 321, "symmetry": "B3u (∥ a)", "relative_intensity": 9, "raman_active": false, "kinetic_energy": "O 84%"}, {"frequency_cm-1": 321, "symmetry": "B1u (∥ c)", "relative_intensity": 36, "raman_active": false, "kinetic_energy": "O 63%, Mn 28%"}, {"frequency_cm-1": 323, "symmetry": "Ag", "relative_intensity": null, "raman_active": true, "kinetic_energy": "O 99%"}, {"frequency_cm-1": 325, "symmetry": "B1g", "relative_intensity": null, "raman_active": true, "kinetic_energy": "O 84%"}, {"frequency_cm-1": 330, "symmetry": "Au", "relative_intensity": null, "raman_active": false, "kinetic_energy": "O 96%"}, {"frequency_cm-1": 373, "symmetry": "B3g", "relative_intensity": null, "raman_active": true, "kinetic_energy": "O 96%"}, {"frequency_cm-1": 390, "symmetry": "B3u (∥ a)", "relative_intensity": 6, "raman_active": false, "kinetic_energy": "O 98%"}, {"frequency_cm-1": 390, "symmetry": "B1g", "relative_intensity": null, "raman_active": true, "kinetic_energy": "O 95%"}, {"frequency_cm-1": 395, "symmetry": "B2g", "relative_intensity": null, "raman_active": true, "kinetic_energy": "O 99%"}, {"frequency_cm-1": 396, "symmetry": "Ag", "relative_intensity": null, "raman_active": true, "kinetic_energy": "O 92%"}, {"frequency_cm-1": 399, "symmetry": "Au", "relative_intensity": null, "raman_active": false, "kinetic_energy": "O 96%"}, {"frequency_cm-1": 401, "symmetry": "B1u (∥ c)", "relative_intensity": 0, "raman_active": false, "kinetic_energy": "O 91%"}, {"frequency_cm-1": 406, "symmetry": "B2u (∥ b)", "relative_intensity": 0, "raman_active": false, "kinetic_energy": "O 98%"}, {"frequency_cm-1": 435, "symmetry": "B2u (∥ b)", "relative_intensity": 44, "raman_active": false, "kinetic_energy": "O 93%"}, {"frequency_cm-1": 436, "symmetry": "B3g", "relative_intensity": null, "raman_active": true, "kinetic_energy": "O 92%", "motion": "stretches Ta–O"}, {"frequency_cm-1": 444, "symmetry": "B1g", "relative_intensity": null, "raman_active": true, "kinetic_energy": "O 100%"}, {"frequency_cm-1": 448, "symmetry": "Au", "relative_intensity": null, "raman_active": false, "kinetic_energy": "O 99%"}, {"frequency_cm-1": 459, "symmetry": "B3u (∥ a)", "relative_intensity": 10, "raman_active": false, "kinetic_energy": "O 95%"}, {"frequency_cm-1": 460, "symmetry": "B3g", "relative_intensity": null, "raman_active": true, "kinetic_energy": "O 99%", "motion": "stretches Ta–O"}, {"frequency_cm-1": 464, "symmetry": "B2g", "relative_intensity": null, "raman_active": true, "kinetic_energy": "O 95%"}, {"frequency_cm-1": 472, "symmetry": "B2u (∥ b)", "relative_intensity": 22, "raman_active": false, "kinetic_energy": "O 99%", "motion": "stretches Ta–O"}, {"frequency_cm-1": 496, "symmetry": "B3u (∥ a)", "relative_intensity": 33, "raman_active": false, "kinetic_energy": "O 93%", "motion": "stretches Ta–O"}, {"frequency_cm-1": 514, "symmetry": "B1g", "relative_intensity": null, "raman_active": true, "kinetic_energy": "O 97%", "motion": "stretches Ta–O"}, {"frequency_cm-1": 520, "symmetry": "B2g", "relative_intensity": null, "raman_active": true, "kinetic_energy": "O 99%", "motion": "stretches Ta–O"}, {"frequency_cm-1": 523, "symmetry": "B1u (∥ c)", "relative_intensity": 34, "raman_active": false, "kinetic_energy": "O 94%", "motion": "stretches Ta–O"}, {"frequency_cm-1": 523, "symmetry": "Ag", "relative_intensity": null, "raman_active": true, "kinetic_energy": "O 98%", "motion": "stretches Ta–O"}, {"frequency_cm-1": 534, "symmetry": "B1u (∥ c)", "relative_intensity": 75, "raman_active": false, "kinetic_energy": "O 98%", "motion": "stretches Ta–O"}, {"frequency_cm-1": 536, "symmetry": "Ag", "relative_intensity": null, "raman_active": true, "kinetic_energy": "O 97%", "motion": "stretches Ta–O"}, {"frequency_cm-1": 541, "symmetry": "Au", "relative_intensity": null, "raman_active": false, "kinetic_energy": "O 97%", "motion": "stretches Ta–O"}, {"frequency_cm-1": 566, "symmetry": "B3u (∥ a)", "relative_intensity": 25, "raman_active": false, "kinetic_energy": "O 95%", "motion": "stretches Ta–O"}, {"frequency_cm-1": 596, "symmetry": "B1g", "relative_intensity": null, "raman_active": true, "kinetic_energy": "O 98%", "motion": "stretches Ta–O"}, {"frequency_cm-1": 599, "symmetry": "Au", "relative_intensity": null, "raman_active": false, "kinetic_energy": "O 98%", "motion": "stretches Ta–O"}, {"frequency_cm-1": 610, "symmetry": "B2g", "relative_intensity": null, "raman_active": true, "kinetic_energy": "O 93%", "motion": "stretches Ta–O"}, {"frequency_cm-1": 613, "symmetry": "B3g", "relative_intensity": null, "raman_active": true, "kinetic_energy": "O 98%", "motion": "stretches Ta–O"}, {"frequency_cm-1": 623, "symmetry": "B2u (∥ b)", "relative_intensity": 13, "raman_active": false, "kinetic_energy": "O 98%", "motion": "stretches Ta–O"}, {"frequency_cm-1": 630, "symmetry": "B1u (∥ c)", "relative_intensity": 6, "raman_active": false, "kinetic_energy": "O 96%", "motion": "stretches Ta–O"}, {"frequency_cm-1": 642, "symmetry": "Ag", "relative_intensity": null, "raman_active": true, "kinetic_energy": "O 96%", "motion": "stretches Ta–O"}, {"frequency_cm-1": 676, "symmetry": "Au", "relative_intensity": null, "raman_active": false, "kinetic_energy": "O 94%", "motion": "stretches Ta–O"}, {"frequency_cm-1": 684, "symmetry": "B1g", "relative_intensity": null, "raman_active": true, "kinetic_energy": "O 95%", "motion": "stretches Ta–O"}, {"frequency_cm-1": 694, "symmetry": "B3u (∥ a)", "relative_intensity": 94, "raman_active": false, "kinetic_energy": "O 92%", "motion": "stretches Ta–O"}, {"frequency_cm-1": 709, "symmetry": "B2u (∥ b)", "relative_intensity": 30, "raman_active": false, "kinetic_energy": "O 92%", "motion": "stretches Ta–O"}, {"frequency_cm-1": 718, "symmetry": "B3g", "relative_intensity": null, "raman_active": true, "kinetic_energy": "O 94%", "motion": "stretches Ta–O"}, {"frequency_cm-1": 815, "symmetry": "Au", "relative_intensity": null, "raman_active": false, "kinetic_energy": "O 98%", "motion": "stretches Ta–O"}, {"frequency_cm-1": 821, "symmetry": "B2g", "relative_intensity": null, "raman_active": true, "kinetic_energy": "O 95%", "motion": "stretches Ta–O"}, {"frequency_cm-1": 830, "symmetry": "B2u (∥ b)", "relative_intensity": 16, "raman_active": false, "kinetic_energy": "O 99%", "motion": "stretches Ta–O"}, {"frequency_cm-1": 831, "symmetry": "B1g", "relative_intensity": null, "raman_active": true, "kinetic_energy": "O 97%", "motion": "stretches Ta–O"}, {"frequency_cm-1": 843, "symmetry": "B3g", "relative_intensity": null, "raman_active": true, "kinetic_energy": "O 98%", "motion": "stretches Ta–O"}, {"frequency_cm-1": 844, "symmetry": "B3u (∥ a)", "relative_intensity": 2, "raman_active": false, "kinetic_energy": "O 97%", "motion": "stretches Ta–O"}, {"frequency_cm-1": 854, "symmetry": "B1u (∥ c)", "relative_intensity": 9, "raman_active": false, "kinetic_energy": "O 92%", "motion": "stretches Ta–O"}, {"frequency_cm-1": 874, "symmetry": "Ag", "relative_intensity": null, "raman_active": true, "kinetic_energy": "O 94%", "motion": "stretches Ta–O"}, {"frequency_cm-1": 876, "symmetry": "B2g", "relative_intensity": null, "raman_active": true, "kinetic_energy": "O 94%", "motion": "stretches Ta–O"}]}, "structure": {"cell": {"a": 14.458, "b": 5.787, "c": 5.091}, "sites": [["Mn", "4c", 0, 0.1732, 0.25], ["Ta", "8d", 0.1624, 0.3234, 0.7354], ["O", "8d", 0.0821, 0.1172, 0.5956], ["O", "8d", 0.0996, 0.4014, 0.0589], ["O", "8d", 0.2442, 0.3716, 0.4101]], "relaxed_in": "r²SCAN+U (U = 1.7 eV on Mn)", "starting_structure": "a measured one from the Crystallography Open Database"}, "ground_state": {"method": "r²SCAN+U", "program": "dft", "energy_above_hull_meV_per_atom": 0, "magnetic_order": "antiferromagnetic"}, "notes_on_the_results": {"notes": ["The field's k-mesh was a little too coarse. So HSE06's response is corrected by half of the change that PBEsol+U shows from that mesh to a converged one, since HSE06's electronic permittivity changed by about that share in our tests. Uncorrected, the mean electronic permittivity is 4.37. In our tests HSE06's electronic permittivity was 5% below the measured one in MnO, and 7 to 25% below PBEsol+U's in four oxides.", "The second strongest line, at 694 cm⁻¹, is 94% as strong as the strongest, so a small error could make them change places.", "The Born charges, as means over directions and each element's atoms, are 2.83 for Mn, 5.94 for Ta and −2.45 for O. A line's dipole needn't follow from the mean Born charges, since their principal values run from −4.50 to −1.00 for O."]}, "run_times": {"this_property": ["r²SCAN+U finite-difference Γ-point phonons with their ground state (36 atoms, 24 k-points, spin-polarised): 26 min on 16 vCPUs (AMD EPYC).", "r²SCAN+U single point with Berry-phase polarisation, 28 runs (36 atoms, 40 k-points, spin-polarised): 2.1 to 4.6 min each on 16 vCPUs (AMD EPYC), summing to 82 min.", "HSE06 single point (36 atoms, 9 k-points, spin-polarised): 70 s on 16 vCPUs (AMD EPYC).", "HSE06 DFPT permittivity and Born charges with their ground state (36 atoms, 9 k-points, spin-polarised): 21 min on 32 vCPUs (AMD EPYC).", "PBEsol+U single point (36 atoms, 24 k-points, spin-polarised): 47 s on 4 vCPUs (AMD EPYC).", "PBEsol+U single point (36 atoms, 100 k-points, spin-polarised): 50 s on 16 vCPUs (AMD EPYC).", "PBEsol+U single point with band energies, 3 runs (36 atoms, 100 k-points, spin-polarised): from 43 s (bands at 15 k-points) to 77 s (bands at 49 k-points) on 16 vCPUs (AMD EPYC), summing to 3.0 min.", "PBEsol+U DFPT permittivity and Born charges with their ground state, 2 runs (36 atoms, spin-polarised): 2.3 min (9 k-points) and 8.0 min (24 k-points, 96-point k-mesh for the field's response in a reduced basis) on 16 vCPUs (AMD EPYC).", "Together these used 44 vCPU-hours."]}}